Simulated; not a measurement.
{"formula": "RbLiPbS2", "space_group": "C2/m", "property": "orbital make-up of the electronic states", "method": {"name": "r²SCAN+rVV10, with Löwdin's projections of the states", "program": "our DFT code", "known_error": "In our tests on 61 crystals, our DFT code and VASP agreed within 0.05 eV on a centre and 1 point on a share nine times in ten, but another choice of orbitals often changes a share by 10 to 60% of itself, and typically moves a centre by 0.1 eV, or by 0.3 for an early metal's d and 0.7 for a metal's p."}, "notes": ["Our DFT code projects the states on free atoms' orbitals, made orthogonal by Löwdin's method, and our own script averages over energy, so counts and shares are approximate.", "A shell's centre is the mean energy of the middle 80% of its filled states, over all its element's atoms, and its marks are the means around their 10% and 90% points. Its count includes its share of the bonds, so a formally empty shell has one too.", "Energies are from the valence-band top, and states are counted down to −17 eV. A shell may have gaps between its marks, so its centre is a mean and needn't be a level. Weight in a distant band can pull a mark far out, and the centre too.", "The shares of the highest filled and the lowest empty state are means over any states that are degenerate with them. Those within 0.3 eV can differ, since a flatter band nearby can outweigh that state.", "The rest of the states lies in shells that aren't named, such as most elements' outer s, or in no orbital, as between the atoms. Most metals' empty p shells aren't projected on, so their neighbours' counts and shares take in part of that weight.", "These states are calculated without spin–orbit coupling, which would split Pb 6p and Rb 4p.", "The remaining notes are on the crystal's structure and ground state.", "The gap in r²SCAN+rVV10 is typically 20 to 30% too narrow, by our tests.", "With spin–orbit coupling a gap in r²SCAN+rVV10 is usually too narrow, so it needn't be nearer the real one than the gap without."], "values": {"filled_shells": {"Rb 4p": {"electrons_per_atom": 6.0, "centre_eV": -10.59, "lower_mark_eV": -11.0, "upper_mark_eV": -10.4}, "Pb 6s": {"electrons_per_atom": 1.8, "centre_eV": -6.91, "lower_mark_eV": -10.2, "upper_mark_eV": -2.1}, "Pb 6p": {"electrons_per_atom": 1.8, "centre_eV": null, "lower_mark_eV": null, "upper_mark_eV": -0.9}, "S 3p": {"electrons_per_atom": 5.0, "centre_eV": -1.53, "lower_mark_eV": -3.3, "upper_mark_eV": -0.4}}, "shares_within_0.3_eV_of_the_valence_band_top_percent": {"S 3p": 82, "Pb 6s": 9, "Pb 6p": 6, "the rest": 3}, "shares_within_0.3_eV_of_the_conduction_band_bottom_percent": {"Pb 6p": 58, "S 3p": 6, "Pb 6s": 3, "the rest": 33}, "shares_of_the_highest_filled_state_percent": {"S 3p": 82, "Pb 6s": 10, "Pb 6p": 6, "the rest": 2}, "shares_of_the_lowest_empty_state_percent": {"Pb 6p": 59, "Pb 6s": 2, "S 3p": 2, "the rest": 38}}, "structure": {"cell": {"a": 14.896, "b": 4.204, "c": 9.006, "beta": 86.95}, "sites": [["Rb", "4i", 0.1754, 0, 0.1913], ["Li", "4i", 0.195, 0, 0.5703], ["Pb", "4i", 0.4504, 0, 0.266], ["S", "4i", 0.1486, 0, 0.8346], ["S", "4i", 0.3602, 0, 0.5239]], "relaxed_in": "r²SCAN+rVV10", "starting_structure": "a calculated one from the Alexandria database"}, "ground_state": {"method": "r²SCAN+rVV10", "program": "our DFT code", "energy_above_hull_meV_per_atom": 21, "magnetic_order": "none"}, "notes_on_the_results": {"notes": ["Part of Pb 6p lies far down, among the s bands, which pull its lower mark down to −11.0 eV, and can pull its centre too, which comes out at −2.93 eV, so neither is given as a value.", "The highest energy at which Rb 4p holds most of the states is −10.26 eV, and the next band begins 2.70 eV above that."]}, "run_times": {"this_property": ["Our DFT code, r²SCAN+rVV10 single point with density of states (10 atoms, 108 k-points, 1,372-point k-mesh for the density of states): 32 s on 16 vCPUs (AMD EPYC)."]}}